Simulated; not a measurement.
{"formula": "Zr2Cu5Al", "space_group": "Pbam", "property": "relaxed structure and formation energy", "method": {"name": "r²SCAN", "program": "dft", "known_error": "On alloys and other crystals with few anions or none in our tests, it missed measured formation enthalpies by 0.05 eV per atom and volumes by 1.5% on average. Its competing phases and elements may have used any of our builds. Put on one zero, their energies agreed within 0.13 meV per atom in nine of ten, but about one magnetic run in fifty ended in another state."}, "notes": ["A learned potential took the relaxation's first steps, and DFT finished it. No distortion of lower symmetry was looked for, except any that an order of spins or orbitals brings, so the crystal may be unstable against one.", "The hull is built from a list of measured and predicted phases of these elements, in the same method. Most of those were relaxed by a learned potential and then loosely by DFT, which in a few left the potential's cell as it was.", "In our tests the cohesive energies of 22 transition metals missed by 0.4 eV per atom on average, and a compound carries its elements' errors in proportion.", "The states at the Fermi level are averaged over about 0.1 eV.", "A label such as Cu1 counts that element's sites, in the structure's order.", "The formation energy is relative to ω-Zr (lower in r²SCAN than its usual form), fcc Cu and fcc Al.", "Our list of phases has no other structure of this formula, so none was compared."], "values": {"formation_energy_eV_per_atom": -0.23, "energy_above_hull_meV_per_atom": 60, "cohesive_energy_eV_per_atom": 4.54, "band_gap_eV": 0.0, "states_at_fermi_level_per_eV_per_atom": 0.5, "unenhanced_sommerfeld_coefficient_mJ_per_K2_per_mol_of_atoms": 1.17, "density_g_per_cm3": 7.43, "volume_Å3_per_atom": 14.72, "magnetic_order": "none", "dimensions_of_bonding": 3, "is_polar": false, "nearest_neighbours_Å": {"Cu–Al": 2.39, "Cu–Cu": 2.48, "Zr–Cu": 2.65}, "neighbours": {"Zr": "12 Cu at 2.65 to 3.34 Å, 2 Al at 3.08 Å and 2 Zr at 3.22 Å", "Cu1": "2 Al at 2.39 Å, 6 Cu (4 at 2.48 and 2 at 2.62 Å) and 4 Zr at 3.05 Å [distorted icosahedron]", "Cu2": "2 Al at 2.47 Å, 6 Cu (4 at 2.48 to 2.53 and 2 at 2.85 to 2.88 Å) and 4 Zr (3 at 2.65 to 2.76 and 1 at 3.34 Å)", "Cu3": "5 Cu (2 at 2.53, 1 at 2.62 and 2 at 2.81 Å), 1 Al at 2.60 Å and 6 Zr (2 at 2.71, 2 at 3.14 and 2 at 3.15 Å)", "Al": "8 Cu (2 at 2.39, 4 at 2.47 and 2 at 2.60 Å) and 4 Zr at 3.08 Å [distorted icosahedron]"}, "lowest_mixture_of_other_formulas": [{"formula": "Zr3Cu8", "space_group": "Pnma", "share_of_atoms": 0.511, "formation_energy_eV_per_atom": -0.181, "structure_is_from": "the Materials Project"}, {"formula": "Zr6Cu16Al7", "space_group": "Fm-3m", "share_of_atoms": 0.414, "formation_energy_eV_per_atom": -0.39, "structure_is_from": "the Materials Project"}, {"formula": "ZrCuAl", "space_group": "P-62m", "share_of_atoms": 0.075, "formation_energy_eV_per_atom": -0.475, "structure_is_from": "Alexandria"}], "energy_above_that_mixture_meV_per_atom": 60}, "structure": {"cell": {"a": 4.788, "b": 12.207, "c": 4.031}, "sites": [["Zr", "4g", 0.2431, 0.1616, 0], ["Cu", "2b", 0, 0, 0.5], ["Cu", "4g", 0.248, 0.4357, 0], ["Cu", "4h", 0.2444, 0.3102, 0.5], ["Al", "2d", 0, 0.5, 0.5]], "relaxed_in": "r²SCAN", "before_relaxation": {"source": "a calculated one from the Alexandria database", "space_group": "Pbam", "cell": {"a": 4.828, "b": 12.24, "c": 4.095}, "sites": [["Zr", "4g", 0.2435, 0.1622, 0], ["Cu", "2b", 0, 0, 0.5], ["Cu", "4g", 0.2474, 0.4352, 0], ["Cu", "4h", 0.2465, 0.3093, 0.5], ["Al", "2d", 0, 0.5, 0.5]]}}, "notes_on_the_results": {"notes": ["No lower state came from starting with parallel or opposed spins."]}, "run_times": {"relaxation_and_ground_state": ["The learned potential PET-MAD, first guess at the structure, which DFT may not use (16 atoms): 12 s on 4 vCPUs (AMD EPYC).", "r²SCAN single point, 7 runs (16 atoms): from 29 s (40 k-points, spin-polarised) to 88 s (120 k-points, spin-polarised, light settings) on 4 vCPUs (Intel Xeon), summing to 5.9 min.", "r²SCAN single point, 4 runs: from 7 s (16 atoms, 120 k-points, spin-polarised, light settings) to 41 s (32 atoms, 60 k-points, spin-polarised, light settings) on 16 vCPUs, summing to 1.8 min.", "r²SCAN relaxation (16 atoms, 168 k-points, 5 steps): 26 s on 16 vCPUs (Intel Xeon).", "r²SCAN single point with band energies (16 atoms, 210 k-points, bands at 183 k-points): 35 s on 16 vCPUs (Intel Xeon).", "Together these used 69 vCPU-minutes."]}}